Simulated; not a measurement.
{"formula": "Li2TaNbO6", "space_group": "R3", "property": "core-level shift in X-ray photoemission", "of": {"line": "Li 1s", "reference": "lithium, in space group 229"}, "method": {"name": "r²SCAN without spin–orbit coupling, with a core electron taken out of one atom in a supercell of 80 atoms, and the valence electrons relaxed (ΔSCF). Our own script subtracts the reference crystal's result", "program": "VASP 6.6.1, with our DFT code and pydefect 0.10.1 for a charged supercell's images", "known_error": "In our tests on 16 lines of oxides with a gap, 11 shifts were 0.4 to 1.5 eV above the measured ones, by 1.1 on average, and the others, which were Ti's and those of the narrow-gap Bi₂O₂Se, were up to 0.8 below them."}, "notes": ["The hole leaves the supercell charged. The screening part includes a correction of +0.46 eV for its periodic images, with the electrons' permittivity of 4.7 to 4.8 that our DFT code gives in r²SCAN.", "Counted from the valence band's top, as the known error's measurements of such crystals are too, a shift tells as much of that top as of the atom's charge. Counted from the Fermi level, as most spectra are, the line would lie higher by up to that top's real distance from the conduction band. The top is r²SCAN's, whose error differs between kinds of state, so a small shift between two crystals with unlike tops may be the functional's.", "The sites of Li are numbered as the structure lists them, and a value without a site is the mean over its atoms.", "A positive shift is a higher binding energy than the reference's. The initial-state part is from the level's depth in the ground state, and the screening part is positive where the hole is screened less well than in the reference. Satellites, vibrations and surfaces are left out.", "The level's depth is from the crystal's own cell, and the screening part from two runs of the supercell with the same settings, with the hole and without. There the hole's atom is a species of its own, and the others may have softer PAW files.", "The reference was calculated at its measured structure.", "The remaining notes are on the crystal's structure and ground state.", "In a wide-gap oxide of Ti, V, Nb, Ta, Mo or W, the gap in r²SCAN is typically 0 to 15% below the measured edge of absorption, by our tests."], "structure": {"cell": {"a": 5.136, "c": 13.84}, "sites": [["Li", "3a", 0, 0, 0], ["Li", "3a", 0, 0, 0.4965], ["Ta", "3a", 0, 0, 0.7152], ["Nb", "3a", 0, 0, 0.2159], ["O", "9b", 0.0456, 0.3437, 0.7814], ["O", "9b", 0.0466, 0.7029, 0.2817]], "relaxed_in": "r²SCAN", "starting_structure": "an ordered model of a disordered alloy, made by putting other elements into a structure from the Materials Project or the Crystallography Open Database and relaxing it with the learned potential PET-OMat"}, "values": {"binding_energy_from_the_valence_band_top_eV": 52.46, "binding_energy_shift_eV": -2.24, "initial_state_part_eV": -4.51, "screening_part_eV": 2.26, "binding_energy_from_the_valence_band_top_by_site_eV": {"Li1": 52.47, "Li2": 52.44}, "binding_energy_shift_by_site_eV": {"Li1": -2.23, "Li2": -2.26}, "initial_state_part_by_site_eV": {"Li1": -4.48, "Li2": -4.53}, "screening_part_by_site_eV": {"Li1": 2.25, "Li2": 2.27}, "counted_from": "the valence band's top", "reference_counted_from": "the Fermi level"}, "ground_state": {"method": "r²SCAN", "program": "our DFT code", "energy_above_hull_meV_per_atom": 2, "magnetic_order": "none"}, "run_times": {"this_property": ["Our DFT code, r²SCAN DFPT permittivity and Born charges with their ground state (10 atoms, 98 k-points, further k-points of its own for the field's response): 8 s on 16 vCPUs (AMD EPYC).", "pydefect, image-charge correction: 2 s on 4 vCPUs (Intel Xeon).", "Its runs, timed or not, include those on its reference."]}}